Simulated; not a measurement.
{"formula": "SrFe2IrO6(O2)", "space_group": "P-1", "property": "Mössbauer parameters", "of": {"nucleus": "193Ir"}, "method": {"name": "r²SCAN", "program": "dft", "known_error": "These runs use the DFT code's usual PAW data, as the ground state did."}, "notes": ["The hyperfine field rests on the calculated magnetic order, leaves out its orbital and dipolar parts, which can be as large, and isn't given as a value. It has hardly been tested at this nucleus, and may be several times off.", "Spin–orbit coupling is left out, which can move the gradients at and beside Ir. In our tests it moved some heavy elements' by next to nothing, and Bi's in Bi₂Se₃ by over half.", "The gradients are those of the magnetic state, whose order, uneven filling of the orbitals or slight distortion can give a site a gradient or an asymmetry that the structure's symmetry forbids.", "The gradient at Ir depends on how its open d shell is filled, which spin–orbit coupling, left out here, can change. In our tests on four salts of Fe with nearly degenerate d orbitals, the splittings were mostly 1.6 to 3 times too large.", "The remaining notes are on the crystal's structure and ground state.", "The ground state's two gaps alone don't show whether spin–orbit coupling has inverted the bands.", "The magnetic orders were compared without spin–orbit coupling, which is strong on Ir, and can change which is lowest.", "r²SCAN+U can choose the wrong magnetic order, or give one to a crystal that really has none."], "caution": "The crystal's structure or ground state is in some doubt; see the notes after the results.", "structure": {"cell": {"a": 4.549, "b": 4.581, "c": 7.093, "alpha": 90.93, "beta": 89.72, "gamma": 91.47}, "sites": [["Sr", "1a", 0, 0, 0], ["Fe", "2i", 0.4819, 0.5149, 0.3008], ["Ir", "1b", 0, 0, 0.5], ["O", "2i", 0.2168, 0.1837, 0.2993], ["O", "2i", 0.1991, 0.2056, 0.7031], ["O", "2i", 0.2846, 0.7001, 0.5069], ["O", "2i", 0.3792, 0.591, 0.0335]], "relaxed_in": "r²SCAN+U (U = 2.5 eV on Fe)", "starting_structure": "a calculated one from the Alexandria database"}, "values": {"sites": {"Ir": {"isomer_shift_mm_per_s": 0.6, "quadrupole_splitting_mm_per_s": -2.15, "Vzz_1e21_V_per_m2": -13.5, "asymmetry": 0.44, "Vzz_axis": "at 85° to its shortest bond (to O)", "contact_hyperfine_field_T": null}}}, "ground_state": {"method": "r²SCAN+U", "program": "dft", "energy_above_hull_meV_per_atom": 142, "magnetic_order": "antiferromagnetic"}, "notes_on_the_results": {"notes": ["The parameters are for atoms at rest. Velocities are for the γ ray of 73 keV. They are calculated without the U, on the structure and in the magnetic order that r²SCAN+U gave. The splitting has the sign of eQVzz, for the ground level's tabulated quadrupole moment Q of +751 mb (Stone, IAEA, INDC(NDS)-0833, 2021).", "At Ir the calculation gives a contact hyperfine field of size 92.8 T.", "By Löwdin's projections in the DFT code, Ir's d orbitals hold 6.57 electrons, and dxy + dx²−y² − (dxz + dyz)/2 − dz² is −0.06, with z along the axis of Vzz. These counts move charge from anions to cations, so they compare only between sites with like neighbours, and to about 0.03 electron. A positive imbalance makes Vzz more positive, but uneven p orbitals, which aren't counted, often outweigh it.", "The isomer shift is against Ir metal, from the density at the nucleus by a straight line that is fitted to the measured shifts of 7 sites. So few sites make the known error itself unsure, and five of them are complex ions, which we calculated in salts of our own choice.", "The remaining notes are on the crystal's structure and ground state.", "The electrons with a U may settle in several states, and this is the lowest that a search found in this cell.", "The crystal comes out as a metal with its U, which suits insulators: a U favours moments, and an order of charges or orbitals that would open a gap can be missed."]}, "run_times": {"this_property": ["r²SCAN single point with electric field gradients (24 atoms, 600 k-points, spin-polarised): 4.1 min on 16 vCPUs (Intel Xeon).", "r²SCAN single point with electric field gradients on a coarser k-mesh as a check (24 atoms, 324 k-points, spin-polarised): 88 s on 16 vCPUs (Intel Xeon).", "r²SCAN single point, 3 runs (24 atoms, spin-polarised): from 23 s (32 k-points) to 3.2 min (324 k-points) on 16 vCPUs (AMD EPYC), summing to 6.7 min.", "Together these used 3.2 vCPU-hours."]}}